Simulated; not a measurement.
{"step": "Ru(EtCp)(dmpd)* → Ru(CH3C(CH)CHC(CH2)CH3)(EtCp)* + H*", "covered_by": "CO*, 10 in the cell, or 5.9 a nm²", "abbreviations": {"dmpd": "2,4-dimethylpentadienyl, C7H11", "EtCp": "ethylcyclopentadienyl, C7H9"}, "face": "Ru(10-15)", "about": "Part of a network of reactions for the thermal atomic layer deposition of Ru on itself. The slab was cut from the crystal at rev-vdW-DF2's lattice (a = 2.711, c = 4.276 Å), and is 7.2 Å thick, with its lowest 50% of atoms held. It has narrow (0001) terraces, between steps of both close-packed sorts. In rev-vdW-DF2's tests of this slab with Cl, CO and an adatom, a finer k-mesh than the energies' moved an energy of adsorption by up to 0.01 eV (0.6%), a wider cell (where the site was the same) by 0.01 eV (0.6%), and more held layers by 0.13 eV (7.0%), where the percentages are of those energies' mean size.", "method": "Plane-wave PAW DFT in our DFT code. rev-vdW-DF2 made the structures and vibrations, from starts that learned potentials proposed, and r²SCAN+rVV10, optB88-vdW and RPBE are single points on those structures. optB88-vdW is close kin to rev-vdW-DF2, so their agreement shows little. RPBE has no dispersion, so it binds large fragments too weakly, to the slab and to each other. A star marks what is adsorbed. Energies are electronic, with no zero-point energy unless they say so. PET-MAD ran with D3 dispersion. The slab is Ru100, with its lowest 50 atoms held, in a cell of 1.69 nm² by 25 Å, with a dipole correction. Its k-mesh is 2×2 shifted for structures and 2×2 shifted for energies, which are extrapolated from a Gaussian smearing of 0.2 eV. Each energy had a search for lower electronic states. rev-vdW-DF2's also tested for a magnet, and the other methods have spin only where it found one. In a bond or a structure the slab's atoms are marked (s) and the layer's (l), and z is from the slab's highest atom under the layer alone. Atoms count as bonded within 1.22 times the sum of their covalent radii plus 0.1 Å, and hollows of different stacking aren't told apart. Wavenumbers are with the slab held still, so by the reduced mass the stretch of a bond to one of its atoms is too low, by up to about half where that atom is much the lighter. The layer is held still too, so the stretch of a heavy atom's bond to one of its light atoms can be several times too low. The layer's copies are spectators, and whatever the equation names is added to them. Every structure has that same count, which stay whole on the slab but are arranged anew, and its energy is taken against the layer alone, as its own search arranged it, which needn't be the lowest way. What is added can squeeze the spectators into the rest of a small cell, which can cost more than on a wide face at this coverage. Only a metal atom that is added, bare or in a complex, may bond to spectators, and not if one of its ligands is their like. Any other bond to one counts as another species, and so as another step. Whether such a layer would form, or last at a process's temperature, isn't tested here. Each reactant and product is at its lowest found, in a cell of its own with the whole layer. But Ru(EtCp)(dmpd)* was sought by landing the free molecule, so a lower form may lie behind a barrier. A path may pass through such a form, and the values still count from the given one.", "the_layer_alone_in_rev-vdW-DF2": {"copies_by_their_bonds": {"C to 2 Ru": 10}}, "search": "The learned potential PET-MAD began 18 scans and 40 guesses with the bonds half made, tried tops in 96 further arrangements of the spectators, and refined the lowest. A further search put DFT's top on the clean face among the spectators. DFT tried only the lowest few paths, and a lower one may exist. Moves between sites, of the spectators too, are taken to be faster than the step.", "known_errors": ["Against 15 barriers of small molecules on Ru, Rh, Ir and NiAl, derived from measurements (three are those of functionals that match molecular beams, one of them RPBE), the mean absolute error was 0.41 eV (46% of the mean size) in rev-vdW-DF2, 0.50 (55%) in r²SCAN+rVV10, 0.35 (39%) in optB88-vdW and 0.16 (18%) in RPBE. On average rev-vdW-DF2 put the 7 from the gas 0.56 eV (77%) too low, the 5 splittings on the surface 0.29 eV (31%) too low and the 3 recombinations 0.28 eV (22%) too high. In rev-vdW-DF2, 29 differences between them of over 0.2 eV (0.87 on average) were 58% off, and 86% had the right sign. So rev-vdW-DF2 missed our pass mark (0.2 eV and 25%, with differences under 50% off and 85% right in sign). RPBE met it. Trends between faces are barely tested. No measured case had a halogen, a precursor or a large ligand, or was on Mo or a silicide.", "In all 26 whole reactions that were checked against tabulated enthalpies (of metal halides, carbonyls and RuO₄), all four methods put the way from the gaseous precursor to the film too far uphill, by a mean 1.6 to 1.9 eV a molecule (47% to 57% of the mean size). Their spread doesn't show this error, and how it's shared among the steps is unknown.", "That check is of clean faces. Among spectators only two values were checked, water's binding among O on Ru and CO's barrier to burning among O on Rh (with 0.44 of a layer, against the measured 0.5), and the mean absolute error was 0.18 eV (20% of the mean size) in rev-vdW-DF2, 0.33 (37%) in r²SCAN+rVV10, 0.18 (21%) in optB88-vdW and 0.27 (30%) in RPBE. These are too few for a pass.", "A lower arrangement may exist. A fragment that is no step's reactant has seldom had such a start.", "Of 161 random states and tops on covered faces, a search twice as long from another seed found one lower by over 0.1 eV for 29 (18%), by 1.12 eV at most, and only a higher one for 25. It found one for 1 of the 2 that had none.", "In 14 random cases with no spin in the narrower cells, VASP's r²SCAN+rVV10 gave the saddles' heights over their two ends within 0.008 eV of this program's on average (1.0% of their mean size), and 0.04 eV at worst."], "outcome": "The top is a saddle that was converged on DFT's forces, with a negative curvature along its mode. DFT relaxations from its two sides gave the structures before and after it. Those could stop at 0.05 eV/Å, so either may be a shelf and no true minimum.", "top_above_the_reactants_eV": {"covered": {"rev-vdW-DF2": 0.43, "r²SCAN+rVV10": 0.45, "optB88-vdW": 0.18, "RPBE": -0.57, "range": "1.02 eV, 250% of their mean size (0.27 eV without RPBE)"}, "clean": {"r²SCAN+rVV10": 0.36, "optB88-vdW": 0.38, "RPBE": 0.37}}, "top_above_the_free_molecule_eV": {"covered": {"rev-vdW-DF2": -3.39, "r²SCAN+rVV10": -3.89, "optB88-vdW": -3.5, "RPBE": 0.26, "range": "4.15 eV, 150% of their mean size (0.50 eV without RPBE)", "signs": "differ, but only by RPBE's"}, "clean": {"rev-vdW-DF2": -3.8, "r²SCAN+rVV10": -4.34, "optB88-vdW": -3.79, "RPBE": -1.17}}, "rise_of_the_top_from_the_clean_face_eV": {"rev-vdW-DF2": 0.41, "r²SCAN+rVV10": 0.46, "optB88-vdW": 0.29, "RPBE": 1.42, "range": "1.13 eV, 175% of their mean size (0.17 eV without RPBE)", "signs": "agree"}, "rates": {"about": "By transition-state theory, at kT/h over the highest in free energy of the top and the two sides, with no tunnelling, diffusion or count of equivalent paths. Where two fragments meet, a constant is per site, and is to be multiplied by both coverages. The adsorbate's atoms vibrate harmonically on a rigid slab, with imaginary modes and those under 50 cm⁻¹ raised to that, which understates the entropy of what is loosely bound. They leave out the layer's own vibrations and the entropy of its arrangements. The products apart have no energy here, so no rise to them is counted.", "°C": [200, 300, 400], "forward": {"rev-vdW-DF2_zero_point_change_to_the_top_eV": 0.02, "rev-vdW-DF2_prefactor_over_the_top_at_300_°C_per_s": "2.3e+14", "log10_rate_constant_per_s": {"rev-vdW-DF2": [9.5, 10.4, 11.0], "r²SCAN+rVV10": [9.3, 10.3, 10.9], "optB88-vdW": [12.2, 12.6, 12.9], "RPBE": [13.0, 13.1, 13.1], "range": [3.7, 2.8, 2.2], "range_without_RPBE": [2.9, 2.3, 2.0]}}, "from_the_gas": {"about": "Of an ideal gas that is trapped at every collision, and then either leaves or takes this step, on 15 sites a nm². It assumes a free way to where the path begins, which may be a ready hole in the layer, so the real chance may be orders of magnitude lower.", "collisions_per_site_and_s_at_10_Pa": [4700.0, 4300.0, 4000.0], "log10_chance_per_collision_if_the_way_in_is_free": {"rev-vdW-DF2": [0.0, 0.0, 0.0], "r²SCAN+rVV10": [0.0, 0.0, 0.0], "optB88-vdW": [0.0, 0.0, 0.0], "RPBE": [-14.8, -13.3, -12.2], "range": [14.8, 13.3, 12.2], "range_without_RPBE": [0.0, 0.0, 0.0]}}}, "in_rev-vdW-DF2": {"apart": {"Ru(EtCp)(dmpd)*": "Ru to 5 Ru; C to 1 Ru (×3); C to 2 Ru (×3); H to 1 Ru", "H*": "H to 3 Ru"}, "along_the_path": {"before": {"eV_against_the_top_on_the_structures_mesh": -0.12, "parting_C13–H14_Å": 1.18, "bonded": "Ru to 3 Ru; C to 1 Ru (×5); H to 1 Ru"}, "top": {"eV_against_the_top_on_the_structures_mesh": 0.0, "parting_C13–H14_Å": 1.53, "bonded": "Ru to 3 Ru; C to 1 Ru (×4); H to 1 Ru"}, "after": {"eV_against_the_top_on_the_structures_mesh": -0.58, "parting_C13–H14_Å": 2.47, "bonded": "Ru to 3 Ru; C to 1 Ru (×4); H to 2 Ru"}}, "at_the_top": {"bonds_to_the_slab_Å": {"Ru1–Ru(s)": [2.5, 2.67, 2.94], "C2–Ru(s)": [2.18], "C10–Ru(s)": [2.16], "C12–Ru(s)": [2.33], "C13–Ru(s)": [2.12], "H14–Ru(s)": [1.68]}, "own_bonds_Å": {"C2–C5": 1.42, "C5–C6": 1.51, "C5–C10": 1.46, "C10–C12": 1.43, "Ru1–C13": 2.13, "C12–C13": 1.49, "C12–C16": 1.52, "C20–C24": 1.54, "Ru1–C27": 2.26, "C24–C27": 1.5, "Ru1–C28": 2.2, "C27–C28": 1.43, "Ru1–C30": 2.21, "C28–C30": 1.44, "Ru1–C32": 2.24, "C30–C32": 1.42, "Ru1–C34": 2.24, "C27–C34": 1.43, "C32–C34": 1.43}, "bader_charge_e": 0.29, "bader_charges_e": {"Ru1": 0.48, "C2": -0.16, "C5": -0.06, "C6": 0.02, "C10": -0.13, "C12": -0.07, "C13": -0.28, "C16": 0.01, "C20": 0.03, "C24": 0.08, "C27": -0.06, "C28": -0.1, "C30": -0.09, "C32": -0.09, "C34": -0.11}, "work_function_eV": {"the_layer_alone": 6.59, "with_it": 5.19}, "wavenumbers_cm-1": "825i 41 59 62 73 82 97 117 122 127 136 141 170 183 190 214 229 244 280 324 327 345 352 365 375 398 430 442 466 522 551 581 599 648 660 666 709 777 779 789 814 843 850 872 882 894 896 899 952 962 967 975 986 995 1001 1009 1033 1036 1038 1055 1123 1166 1204 1219 1222 1252 1289 1295 1327 1350 1351 1352 1362 1375 1380 1399 1415 1421 1423 1432 1442 1447 1448 1452 1467 1784 2918 2923 2933 2945 2950 2990 2991 2993 3003 3023 3025 3044 3049 3061 3077 3124 3136 3141 3172", "to_the_nearest_spectators_Å": ["H35–O(l) 2.15", "H17–O(l) 2.31", "H31–O(l) 2.38"], "structure_Å": "Ru1 0.00 0.00 1.54; C2 1.12 -6.00 1.92; H3 0.04 -6.17 1.88; H4 1.67 -6.80 2.43; C5 1.66 -4.69 1.98; C6 3.09 -4.50 2.44; H7 3.57 -3.66 1.94; H8 3.08 -4.26 3.52; H9 3.71 -5.40 2.30; C10 0.93 -3.44 1.82; H11 1.56 -2.54 1.88; C12 -0.48 -3.23 1.88; C13 -1.03 -1.85 1.79; H14 -2.16 -1.94 0.76; H15 -1.87 -1.70 2.49; C16 -1.43 -4.27 2.44; H17 -2.32 -3.79 2.85; H18 -0.94 -4.86 3.23; H19 -1.79 -4.98 1.67; C20 1.18 -1.06 5.98; H21 2.21 -0.67 5.92; H22 0.55 -0.28 6.44; H23 1.18 -1.93 6.64; C24 0.66 -1.44 4.59; H25 1.30 -2.23 4.16; H26 -0.36 -1.85 4.66; C27 0.66 -0.24 3.69; C28 -0.38 0.74 3.59; H29 -1.36 0.68 4.06; C30 0.09 1.83 2.78; H31 -0.44 2.74 2.55; C32 1.42 1.51 2.37; H33 2.05 2.15 1.76; C34 1.76 0.23 2.90; H35 2.71 -0.28 2.77; Ru(s) 0.33 0.82 -0.97; Ru(s) -2.16 1.03 -0.17; Ru(s) -0.96 -1.41 -0.29; Ru(s) 1.71 -6.04 -0.18; Ru(s) 0.36 -3.71 -0.24; O(l) 4.59 -1.30 2.50; O(l) -4.38 -3.38 1.89; O(l) -2.43 4.04 2.60"}}, "notes": ["Where a top lies below the reactants or the products, the barrier is only the rise to the higher of those.", "In RPBE the reactant lies above the free molecule at this structure, so barriers and rates from that state mean little there."], "doubts": ["The barrier to getting through the layer from the gas has no estimate here, and may be what limits this step."], "run_times": ["a search for a fragment's layers with the learned potential PET-MAD (170 atoms): 7,143 s on 16 vCPUs (AMD EPYC).", "anneals by molecular dynamics, and relaxations with a learned potential, and not DFT (120 atoms): 60 s on one shared H100.", "relaxations with a learned potential, and not DFT (120 atoms): 2 s on one shared H100.", "rev-vdW-DF2 relaxation of a slab in our DFT code, 4 runs (120 atoms): 551 to 918 s each on 16 vCPUs (AMD EPYC, Intel Xeon).", "rev-vdW-DF2 single point on a slab in our DFT code, with a search for lower electronic states, 3 runs (120 to 155 atoms): 83 to 2,663 s each on 16 vCPUs (Intel Xeon).", "a search for a fragment's poses with the learned potential PET-MAD (135 atoms): 2,777 s on 16 vCPUs (AMD EPYC).", "a search for a step's saddles with the learned potential PET-MAD, 3 runs (135 to 155 atoms): 983 to 2,083 s each on 16 vCPUs (AMD EPYC).", "a search for a fragment's poses among spectators with the learned potential PET-MAD (155 atoms): 3,060 s on 16 vCPUs (Intel Xeon).", "rev-vdW-DF2 search for a saddle and its ends in our DFT code, with the learned potential PET-MAD choosing the steps, 3 runs (155 atoms): 1,431 to 4,410 s each on 16 vCPUs (AMD EPYC, Intel Xeon).", "r²SCAN+rVV10 single point on a slab in our DFT code, with a search for lower electronic states, 2 runs (120 to 155 atoms): 535 to 1,995 s each on 16 vCPUs (Intel Xeon).", "optB88-vdW single point on a slab in our DFT code, with a search for lower electronic states, 2 runs (120 to 155 atoms): 109 to 231 s each on 16 vCPUs (Intel Xeon).", "RPBE single point on a slab in our DFT code, with a search for lower electronic states, 2 runs (120 to 155 atoms): 59 to 82 s each on 16 vCPUs (AMD EPYC).", "rev-vdW-DF2 force constants of an adsorbate by finite differences in our DFT code, 6 runs (155 atoms): 1,372 to 2,829 s each on 16 vCPUs (AMD EPYC, Intel Xeon)."]}